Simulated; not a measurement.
{"material": "amorphous SiO₂/largely crystalline HfO₂ with an oxide layer of 75% Ba and 25% Po", "family": "dipole layers between amorphous silica and largely crystalline hafnia", "design": {"dopant": "Ba", "codopant": "Po", "share": 25}, "added_cations_1e14_per_cm2": {"Ba": 5.44, "Po": 1.81}, "method": "Learned potentials made this structure. NEP89 quenched the two films, and PET-MAD relaxed them, and then, with every mass set to 25 u, melted the middle of the stack at 5000 K, held it at 3200 K for 4.5 ps, cooled it to 1400 K in 9 ps and then to 100 K, and relaxed it. r²SCAN at 500 eV (PAW, Γ point, dipole correction) then relaxed it for up to 12 steps, towards 0.12 eV/Å. Atoms tagged 0 stayed where the potentials put them, and those tagged 2 moved as one body. The undoped stacks' and crystalline oxides' values were calculated beforehand in the DFT code, with the same PAW files. A threshold shift is the vacuum step of a blank, which is the same stack with a layer of HfO₂, less this stack's.", "check_against_measurements": "This method missed its check: for six elements, differences between mean shifts were 0.32 V off, where 0.25 was allowed and predicting no change gives 0.44. That supports a large change's direction, and not its size. The other quantities are unchecked. No measured shift was compared for Ba. No measured shift was compared for Po.", "limits": "There is no silicon channel, gate metal or fixed charge, and the layer was put at the interface by hand. The potentials have no explicit long-range electrostatics. PET-MAD's energies favour large dipoles more than r²SCAN's do, so it probably exaggerates differences between layers. The slab's free faces can set its gap. The melt's height is fixed by an assumed volume for each oxide, which the added thickness mostly repeats.", "note": "This is one small glass. Its step scatters from glass to glass by 0.6 to 1.2 V, depending on the layer, so only the mean of many is a prediction. A state's shares are as the DFT code divides it among the atoms, and another division would give other shares.", "zero_of_the_shifts": "The blank only adds HfO₂ to HfO₂, which should shift nothing, yet its vacuum step lies 0.26 ± 0.05 V from that of the stack with no layer, for an unknown cause. So the zero of these shifts is unsure by about that much, and those from the blank were mostly more negative than the measured ones.", "threshold_shift_of_all_cells_V": {"mean": -1.208, "standard_error": 0.083, "cells": 128, "mean_from_the_stack_with_no_layer": -0.944}, "r2SCAN": {"vacuum_step_hafnia_less_silica_eV": 0.373, "slab_gap_eV": 2.008, "highest_filled_state_shares": {"Si": 0.0, "O": 0.95, "Hf": 0.05, "Ba": 0.0, "Po": 0.0}, "lowest_empty_state_shares": {"Si": 0.03, "O": 0.49, "Hf": 0.0, "Ba": 0.01, "Po": 0.46}, "threshold_shift_V": -1.621, "largest_force_left_eV_per_angstrom": 0.076, "dopants": {"Ba": {"effective_coordination_number": 6.31, "oxygen_bond_angstrom": 2.765, "share_of_its_oxygens_on_Si": 0.59, "share_of_its_oxygens_on_Hf": 0.56}, "Po": {"effective_coordination_number": 4.1, "oxygen_bond_angstrom": 2.113, "share_of_its_oxygens_on_Si": 0.6, "share_of_its_oxygens_on_Hf": 0.5}}, "Si_O_Si_bridges": 39, "oxygens_on_one_Si": 18, "O_O_bonds": 0}, "structure_from_the_learned_potentials": {"cell_angstrom": [10.5, 10.5, 29.0], "elements": "Si O O O O O O Si O Si O O Si O Si Si O O O O O O O Si O Si Si Si O Si O O Si O Si O O O Si Si O O O O O O Si Si O O O O O O Si Si O O O O O Si Si O O O O Si O Si O Si Hf O O Hf O O Hf Hf Hf O O Hf O O Hf O O O O O O Hf Hf O O Hf O O O O O O O O Hf O O Hf O O Hf Hf O O Hf O O O O O O Hf O Hf O O O Hf O O O Hf Hf Hf Hf O O O O O Hf Hf O Ba O O Ba Ba O Po O O O Ba Ba O O O Po Ba", "tags": "111010101010111010011001010101100011111010010110000111001101001101000001211112221112221121212212111211121112221221221211222121111212212121212222111111111111111111", "positions_angstrom": [[7.908, 3.786, 11.703], [2.778, 1.343, 13.716], [5.839, 6.608, 13.468], [4.388, 4.452, 5.903], [1.991, 5.308, 9.998], [7.135, 4.186, 5.836], [4.753, 3.793, 10.428], [8.097, 5.47, 6.212], [8.426, 2.355, 12.087], [2.338, 1.19, 5.648], [6.098, 1.509, 9.638], [5.652, 2.505, 7.281], [5.523, 7.52, 9.504], [6.855, 6.506, 9.778], [10.275, 4.644, 12.794], [0.326, 8.301, 8.273], [0.647, 5.936, 13.186], [5.387, 7.601, 7.881], [7.51, 8.94, 6.814], [0.367, 8.559, 12.606], [9.328, 3.111, 16.021], [2.685, 3.723, 7.616], [7.8, 0.941, 7.405], [1.414, 3.889, 10.504], [9.202, 10.196, 5.259], [8.815, 10.198, 14.97], [0.176, 9.542, 5.59], [10.457, 2.422, 15.115], [9.549, 5.746, 5.511], [4.732, 2.192, 10.234], [4.334, 3.16, 16.17], [5.148, 8.707, 5.619], [6.307, 1.23, 8.052], [0.181, 9.492, 7.205], [2.512, 6.883, 10.074], [6.449, 3.965, 12.453], [9.744, 8.446, 9.435], [3.971, 3.728, 13.366], [7.328, 5.172, 8.942], [5.132, 10.328, 5.876], [8.696, 4.994, 12.607], [1.743, 5.409, 5.676], [5.978, 4.854, 8.117], [0.042, 4.19, 11.263], [0.517, 6.892, 7.482], [3.49, 1.792, 9.274], [3.329, 2.378, 12.645], [0.481, 6.482, 5.908], [0.49, 7.967, 5.123], [2.345, 2.781, 5.19], [3.814, 0.568, 5.33], [4.124, 6.714, 9.856], [1.816, 8.031, 9.187], [2.243, 3.012, 11.606], [2.765, 4.144, 6.045], [6.256, 7.944, 6.55], [7.834, 4.179, 10.12], [5.763, 8.657, 10.585], [8.501, 5.274, 7.787], [4.434, 1.547, 11.725], [6.557, 0.323, 5.213], [7.849, 10.387, 6.144], [6.184, 6.806, 15.093], [2.356, 7.596, 14.247], [1.267, 0.123, 5.018], [1.066, 2.783, 9.356], [5.297, 0.058, 7.501], [2.272, 2.344, 8.361], [1.971, 1.234, 7.231], [5.749, 4.013, 6.727], [7.004, 6.656, 5.932], [1.402, 7.419, 12.946], [9.913, 2.277, 23.547], [6.892, 3.136, 17.632], [7.307, 7.669, 20.376], [0.498, 5.67, 19.683], [4.865, 2.938, 19.266], [3.516, 4.026, 23.973], [2.073, 7.525, 22.452], [4.664, 5.774, 23.539], [3.333, 1.52, 15.813], [7.768, 6.913, 15.403], [8.042, 5.531, 17.733], [9.912, 5.776, 23.555], [5.913, 5.775, 21.954], [5.955, 0.524, 23.921], [2.965, 2.69, 19.554], [1.87, 4.116, 20.349], [8.764, 7.528, 23.982], [2.791, 1.647, 17.865], [8.767, 0.533, 23.981], [2.497, 0.757, 20.227], [8.765, 4.025, 23.977], [4.662, 9.272, 23.545], [3.597, 6.722, 18.876], [0.663, 9.27, 21.97], [7.039, 3.964, 20.337], [9.133, 3.718, 17.972], [9.306, 4.672, 19.902], [0.706, 4.028, 23.92], [5.578, 5.99, 18.88], [0.239, 6.963, 16.416], [8.804, 2.029, 18.939], [3.191, 9.273, 22.158], [3.584, 10.065, 16.58], [7.265, 0.337, 20.319], [5.85, 9.98, 16.461], [8.443, 2.278, 22.158], [0.707, 0.526, 23.92], [7.329, 7.527, 22.448], [1.405, 9.423, 18.168], [3.515, 7.524, 23.972], [9.914, 9.276, 23.557], [7.59, 5.812, 19.692], [8.442, 9.279, 22.17], [3.187, 5.775, 22.156], [8.817, 7.42, 17.067], [0.67, 2.275, 21.964], [9.635, 7.176, 19.007], [9.547, 9.199, 16.05], [0.661, 5.779, 21.968], [3.194, 2.274, 22.163], [5.956, 4.031, 23.92], [6.787, 2.17, 19.479], [3.516, 0.523, 23.976], [3.163, 10.219, 18.602], [4.334, 8.636, 19.334], [2.875, 7.315, 17.117], [5.135, 0.759, 15.046], [7.33, 0.528, 22.453], [2.067, 7.038, 20.09], [8.441, 5.778, 22.167], [5.955, 7.521, 23.916], [6.254, 9.212, 19.64], [7.326, 4.028, 22.448], [5.257, 4.368, 17.579], [4.662, 2.275, 23.552], [0.463, 4.569, 17.975], [5.916, 2.281, 21.969], [5.564, 8.306, 15.391], [0.706, 7.527, 23.93], [5.916, 9.271, 21.963], [2.078, 4.024, 22.447], [2.079, 0.524, 22.449], [9.916, 0.955, 14.62], [9.934, 10.132, 19.735], [3.335, 4.797, 18.202], [7.577, 0.331, 15.818], [2.082, 5.018, 15.869], [4.709, 9.324, 12.95], [8.38, 9.714, 13.502], [4.848, 5.149, 12.088], [5.516, 5.584, 15.938], [0.134, 3.437, 13.805], [7.221, 8.737, 17.86], [6.814, 2.726, 14.853], [10.2, 0.538, 11.949], [2.477, 7.222, 11.695], [1.406, 2.34, 15.762], [5.482, 0.282, 18.367], [1.481, 8.558, 16.185], [8.462, 7.786, 11.635]]}, "structure_after_r2SCAN": {"cell_angstrom": [10.5, 10.5, 29.0], "elements": "Si O O O O O O Si O Si O O Si O Si Si O O O O O O O Si O Si Si Si O Si O O Si O Si O O O Si Si O O O O O O Si Si O O O O O O Si Si O O O O O Si Si O O O O Si O Si O Si Hf O O Hf O O Hf Hf Hf O O Hf O O Hf O O O O O O Hf Hf O O Hf O O O O O O O O Hf O O Hf O O Hf Hf O O Hf O O O O O O Hf O Hf O O O Hf O O O Hf Hf Hf Hf O O O O O Hf Hf O Ba O O Ba Ba O Po O O O Ba Ba O O O Po Ba", "tags": "111010101010111010011001010101100011111010010110000111001101001101000001211112221112221121212212111211121112221221221211222121111212212121212222111111111111111111", "positions_angstrom": [[7.807, 3.912, 11.676], [2.544, 1.495, 13.56], [5.621, 6.78, 13.247], [4.388, 4.452, 5.903], [1.984, 5.406, 9.867], [7.135, 4.186, 5.836], [4.716, 3.858, 10.312], [8.097, 5.47, 6.212], [8.313, 2.511, 12.146], [2.338, 1.19, 5.648], [6.079, 1.528, 9.631], [5.652, 2.505, 7.281], [5.537, 7.574, 9.497], [6.826, 6.518, 9.788], [10.185, 4.849, 12.623], [0.326, 8.301, 8.273], [0.507, 6.172, 13.007], [5.387, 7.601, 7.881], [7.51, 8.94, 6.814], [0.357, 8.809, 12.444], [9.159, 3.406, 15.791], [2.685, 3.723, 7.616], [7.8, 0.941, 7.405], [1.343, 4.014, 10.374], [9.202, 10.196, 5.259], [8.671, 10.449, 14.817], [0.176, 9.542, 5.59], [10.308, 2.678, 14.952], [9.549, 5.746, 5.511], [4.715, 2.26, 10.199], [4.161, 3.379, 15.989], [5.148, 8.707, 5.619], [6.307, 1.23, 8.052], [0.181, 9.492, 7.205], [2.502, 6.971, 9.99], [6.342, 4.166, 12.361], [9.733, 8.397, 9.41], [3.845, 3.875, 13.257], [7.318, 5.199, 8.936], [5.132, 10.328, 5.876], [8.605, 5.173, 12.458], [1.743, 5.409, 5.676], [5.978, 4.854, 8.117], [-0.028, 4.38, 11.096], [0.517, 6.892, 7.482], [3.464, 1.77, 9.276], [3.212, 2.521, 12.554], [0.481, 6.482, 5.908], [0.49, 7.967, 5.123], [2.345, 2.781, 5.19], [3.814, 0.568, 5.33], [4.12, 6.799, 9.844], [1.85, 8.127, 9.082], [2.17, 3.163, 11.481], [2.765, 4.144, 6.045], [6.256, 7.944, 6.55], [7.789, 4.158, 10.067], [5.781, 8.756, 10.514], [8.501, 5.274, 7.787], [4.37, 1.683, 11.706], [6.557, 0.323, 5.213], [7.849, 10.387, 6.144], [5.993, 7.015, 14.87], [2.261, 7.802, 14.106], [1.267, 0.123, 5.018], [1.021, 2.844, 9.273], [5.297, 0.058, 7.501], [2.272, 2.344, 8.361], [1.971, 1.234, 7.231], [5.749, 4.013, 6.727], [7.004, 6.656, 5.932], [1.325, 7.619, 12.808], [9.659, 2.586, 23.284], [6.702, 3.382, 17.406], [7.088, 7.978, 20.122], [0.29, 5.939, 19.455], [4.666, 3.182, 19.033], [3.261, 4.334, 23.711], [1.818, 7.833, 22.189], [4.409, 6.082, 23.277], [3.152, 1.746, 15.661], [7.581, 7.159, 15.127], [7.821, 5.791, 17.482], [9.657, 6.085, 23.292], [5.659, 6.084, 21.692], [5.701, 0.832, 23.658], [2.767, 2.961, 19.358], [1.646, 4.404, 20.087], [8.509, 7.836, 23.719], [2.623, 1.883, 17.676], [8.512, 0.842, 23.719], [2.237, 1.026, 19.991], [8.51, 4.333, 23.714], [4.408, 9.58, 23.282], [3.406, 6.968, 18.7], [0.408, 9.578, 21.707], [6.823, 4.28, 20.067], [8.934, 4.005, 17.754], [9.102, 4.953, 19.654], [0.452, 4.336, 23.657], [5.391, 6.269, 18.637], [0.04, 7.197, 16.178], [8.614, 2.312, 18.716], [2.936, 9.582, 21.895], [3.355, 10.265, 16.379], [7.028, 0.622, 20.06], [5.649, 10.175, 16.257], [8.188, 2.586, 21.895], [0.452, 0.835, 23.657], [7.074, 7.835, 22.185], [1.17, 9.686, 17.932], [3.26, 7.833, 23.71], [9.659, 9.584, 23.294], [7.397, 6.124, 19.453], [8.187, 9.587, 21.908], [2.933, 6.083, 21.894], [8.617, 7.666, 16.832], [0.415, 2.584, 21.702], [9.373, 7.443, 18.76], [9.383, 9.455, 15.894], [0.407, 6.088, 21.705], [2.939, 2.582, 21.9], [5.702, 4.34, 23.657], [6.601, 2.47, 19.273], [3.261, 0.831, 23.713], [2.934, 10.46, 18.412], [4.108, 8.885, 19.129], [2.682, 7.55, 16.947], [4.928, 0.96, 14.841], [7.075, 0.836, 22.191], [1.834, 7.336, 19.836], [8.186, 6.086, 21.904], [5.7, 7.83, 23.653], [6.02, 9.496, 19.414], [7.072, 4.336, 22.185], [5.073, 4.623, 17.382], [4.407, 2.583, 23.29], [0.272, 4.844, 17.739], [5.661, 2.59, 21.707], [5.353, 8.512, 15.143], [0.451, 7.835, 23.667], [5.662, 9.579, 21.7], [1.823, 4.333, 22.184], [1.824, 0.832, 22.186], [9.782, 1.195, 14.511], [9.68, 10.409, 19.487], [3.149, 5.044, 18.01], [7.381, 0.539, 15.604], [1.919, 5.264, 15.708], [4.481, 9.481, 12.834], [8.322, 9.952, 13.335], [4.724, 5.25, 11.97], [5.318, 5.804, 15.707], [0.065, 3.642, 13.615], [6.983, 8.975, 17.589], [6.624, 2.914, 14.737], [10.171, 0.789, 11.895], [2.414, 7.325, 11.589], [1.248, 2.598, 15.612], [5.235, 0.508, 18.113], [1.301, 8.781, 16.018], [8.388, 7.966, 11.66]]}, "run_times": ["melt and quench of 2 cells with the learned potential PET-MAD, 64 runs (162 atoms): 1,970 to 12,846 s each on 4 vCPUs (AMD EPYC, Intel Xeon).", "r²SCAN relaxation, 128 runs (162 atoms): 371 to 2,532 s each on 16 vCPUs (AMD EPYC, Intel Xeon).", "HSE06 single point, 4 runs (162 atoms): 584 to 1,464 s each on 16 vCPUs (AMD EPYC, Intel Xeon)."]}